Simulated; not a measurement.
{"formula": "Co2VO3(PO4)", "space_group": "Cm", "property": "magnetic ground state among collinear orders", "method": {"name": "r²SCAN+U (U = 2.3 eV on Co and 1 eV on V)", "program": "dft", "known_error": "On oxides and halides with a U in our tests, it told rightly whether a magnet has a net moment or is an antiferromagnet in 158 of 184, missed measured ordered moments by 0.3 μB on average, and gave an order to 10 of 11 that really have none. Its competing phases and elements may have used one too. Put on one zero, their energies agreed within 0.13 meV per atom in nine of ten, but about one magnetic run in fifty ended in another state."}, "notes": ["The moments are spins alone, and a site's is that within a sphere whose radius is about 0.4 of its atom's shortest bond.", "A label such as O1 counts that element's sites, in the structure's order.", "In our tests on oxides, the gap in r²SCAN with a U missed measured ones by 0.5 eV on average, and was about as often too wide as too narrow."], "caution": "Some of these results are doubtful; see the notes after them.", "values": {"magnetic_order": "ferromagnetic", "kind_of_order_is_decided_in_this_method": false, "net_moment_μB_per_formula_unit": 6.0, "magnetisation_T": 0.56, "site_moments_μB": {"Co": 2.59, "V": 0.1, "O1": 0.04, "O3": 0.04, "O4": 0.04}, "list_of_orders": [{"order": "spins opposed in none of the Co–Co pairs at 3.21 Å, none at 3.34 Å and all at 4.77 Å", "energy_meV_per_magnetic_atom": 0.0}, {"order": "parallel spins", "energy_meV_per_magnetic_atom": 0}, {"order": "spins opposed in none of the Co–Co pairs at 3.21 Å, half at 3.34 Å and none at 4.77 Å", "energy_meV_per_magnetic_atom": 1.1}, {"order": "spins opposed in none of the Co–Co pairs at 3.21 Å, half at 3.34 Å and half at 4.77 Å", "energy_meV_per_magnetic_atom": 1.2}, {"order": "spins opposed in all of the Co–Co pairs at 3.21 Å, none at 3.34 Å and none at 4.77 Å", "energy_meV_per_magnetic_atom": 1.7}]}, "structure": {"cell": {"a": 6.364, "b": 8.432, "c": 4.773, "beta": 102.69}, "sites": [["Co", "4b", 0, 0.1906, 0], ["V", "2a", 0.2526, 0, 0.5962], ["P", "2a", 0.722, 0, 0.4071], ["O", "2a", 0.1181, 0, 0.2426], ["O", "2a", 0.5227, 0, 0.5426], ["O", "2a", 0.9134, 0, 0.6725], ["O", "4b", 0.2224, 0.3501, 0.2265], ["O", "4b", 0.2575, 0.171, 0.7883]], "relaxed_in": "r²SCAN+U (U = 2.3 eV on Co and 1 eV on V)", "starting_structure": "a calculated one from the Open Quantum Materials Database"}, "ground_state": {"method": "r²SCAN+U", "program": "dft", "energy_above_hull_meV_per_atom": 9}, "notes_on_the_results": {"notes": ["By their coarse meshes of k-points, the list's energies can be several meV off.", "The magnetic order is undecided, since the lowest states are too close to rank with confidence. One of them has opposed spins and no net moment, and the values are for another.", "No state is clearly lower than this one, of those found from 11 collinear starts. The list's distances and energies, per Co, are from rougher runs with fewer k-points, on the structure relaxed from parallel spins. With the full k-points, and relaxed only where that promised a gain, the best other state lies 0.1 meV per Co lower. That is so slight that parallel spins are shown by convention. In the rougher runs, an opposed order at +2.3 meV per Co has a gap in r²SCAN+U that is 0.09 eV wider than parallel spins'. The list leaves out further states, from +2.2 up.", "The electrons with a U may settle in several states, and this is the lowest that a search found in this cell."]}}